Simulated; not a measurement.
{"step": "Al(acac)Cl* → AlCl* + acac*", "abbreviations": {"acac": "acetylacetonate, C5H7O2"}, "face": "RuAl(110)", "about": "Part of a network of reactions for the thermal atomic layer deposition of RuAl on itself. The slab was cut from the crystal at rev-vdW-DF2's lattice (a = 2.993 Å), and is 6.3 Å thick, with its lowest 50% of atoms held and Al and Ru outermost. In rev-vdW-DF2 its surface energy is 42% above that of the lowest face that was tried, (100), at chemical potentials midway between those of the film's equilibria with its two neighbouring solids. In rev-vdW-DF2's tests of this slab with Cl, CO and an adatom, a finer k-mesh than the energies' moved an energy of adsorption by up to 0.007 eV (0.4%), a wider cell (where the site was the same) by 0.01 eV (0.6%), and more held layers by 0.05 eV (2.7%), where the percentages are of those energies' mean size. The clean slab has no moment in rev-vdW-DF2, but r²SCAN+rVV10 has a magnetic state that is 1 meV an atom lower, which isn't used.", "method": "Plane-wave PAW DFT in our DFT code. rev-vdW-DF2 made the structures and vibrations, from starts that learned potentials proposed, and r²SCAN+rVV10, optB88-vdW and RPBE are single points on those structures. optB88-vdW is close kin to rev-vdW-DF2, so their agreement shows little, and RPBE has no dispersion, so it binds large fragments too weakly. A star marks what is adsorbed. Each fragment is alone in its cell on a clean face, where a film that grows is crowded and rough. Energies are electronic, with no zero-point energy unless they say so. The slab is Al32Ru32, with its lowest 32 atoms held, in a cell of 1.01 nm² by 25 Å, with a dipole correction. Its k-mesh is 2×2 shifted for structures and 3×3 for energies, which are extrapolated from a Gaussian smearing of 0.2 eV. Each energy had a search for lower electronic states. rev-vdW-DF2's also tested for a magnet, and the other methods have spin only where it found one. Wavenumbers are with the slab held still, so by the reduced mass the stretch of a bond to one of its atoms is too low, by up to about half where that atom is much the lighter. Reactants and products are each at their lowest found, and apart, from runs that aren't among those timed here. Atoms count as bonded within 1.22 times the sum of their covalent radii plus 0.1 Å, and hollows of different stacking aren't told apart.", "search": "The learned potential PET-MAD began 32 scans, and refined the lowest, which it also tried at 24 other places. Another learned potential climbed from 32 copies of the lowest tops. DFT tried 4 of the lowest paths, and a lower one may exist. Moves between sites and conformers are taken to be faster than the step. One calculator jumped between all these structures, which is the likely cause of any warning on its trajectory's energy.", "known_errors": ["Against 15 barriers of small molecules on Ru, Rh, Ir and NiAl, derived from measurements (three are those of functionals that match molecular beams, one of them RPBE), the mean absolute error was 0.41 eV (46% of the mean size) in rev-vdW-DF2, 0.50 (55%) in r²SCAN+rVV10, 0.35 (39%) in optB88-vdW and 0.16 (18%) in RPBE. On average rev-vdW-DF2 put the 7 from the gas 0.56 eV (77%) too low, the 5 splittings on the surface 0.29 eV (31%) too low and the 3 recombinations 0.28 eV (22%) too high. In rev-vdW-DF2, 29 differences between them of over 0.2 eV (0.87 on average) were 58% off, and 86% had the right sign. So rev-vdW-DF2 missed our pass mark (0.2 eV and 25%, with differences under 50% off and 85% right in sign). RPBE met it. Trends between faces are barely tested. No measured case had a halogen, a precursor or a large ligand, or was on Mo or a silicide.", "In all 26 whole reactions that were checked against tabulated enthalpies (of metal halides, carbonyls and RuO₄), all four methods put the way from the gaseous precursor to the film too far uphill, by a mean 1.6 to 1.9 eV a molecule (47% to 57% of the mean size). Their spread doesn't show this error, and how it's shared among the steps is unknown.", "A random 162 steps were searched again on PET-MAD alone, about three times as hard and from another seed. In rev-vdW-DF2 its top was over 0.1 eV lower (about 14% of a typical barrier) in 24, and that much higher in 11. Only 10 of the lower ones were converged saddles that lead to the products, and those were at most 0.5 eV lower.", "As a test of the program alone, VASP made r²SCAN+rVV10 single points on the same structures for 1099 steps of smaller fragments without spin. Its barriers differed from our DFT code's by a mean 0.004 eV (0.6% of their mean size), and by at most 0.03."], "outcome": "The top is a saddle that was converged on DFT's forces, with a negative curvature along its mode. DFT relaxations from its two sides gave the structures before and after it. Those could stop at 0.05 eV/Å, so either may be a shelf and no true minimum. It's the highest point of a path of several stages, not all of which DFT followed.", "top_above_the_reactants_eV": {"rev-vdW-DF2": 0.69, "r²SCAN+rVV10": 0.84, "optB88-vdW": 0.69, "RPBE": 0.61, "range": "0.23 eV, 33% of their mean size (0.15 eV without RPBE)"}, "reaction_energy_eV": {"rev-vdW-DF2": 0.62, "r²SCAN+rVV10": 0.72, "optB88-vdW": 0.63, "RPBE": 0.35, "range": "0.37 eV, 64% of their mean size (0.10 eV without RPBE)", "signs": "agree"}, "rates": {"about": "By transition-state theory, at kT/h over the highest in free energy of the top and the two sides, with no tunnelling, diffusion or count of equivalent paths. Where two fragments meet, a constant is per site, and is to be multiplied by both coverages. The adsorbate's atoms vibrate harmonically on a rigid slab, with imaginary modes and those under 50 cm⁻¹ raised to that, which understates the entropy of what is loosely bound.", "°C": [200, 300, 400], "forward": {"rev-vdW-DF2_zero_point_change_to_the_top_eV": 0.0, "rev-vdW-DF2_prefactor_over_the_top_at_300_°C_per_s": "4.7e+13", "log10_rate_constant_per_s": {"rev-vdW-DF2": [6.2, 7.6, 8.5], "r²SCAN+rVV10": [4.6, 6.2, 7.4], "optB88-vdW": [6.2, 7.6, 8.6], "RPBE": [7.0, 8.3, 9.1], "range": [2.4, 2.1, 1.7], "range_without_RPBE": [1.6, 1.4, 1.2]}}, "backward": {"rev-vdW-DF2_zero_point_change_to_the_top_eV": -0.04, "rev-vdW-DF2_prefactor_over_the_top_at_300_°C_per_s": "6.3e+12", "log10_rate_constant_per_s": {"rev-vdW-DF2": [12.4, 12.5, 12.6], "r²SCAN+rVV10": [11.9, 12.0, 12.2], "optB88-vdW": [12.5, 12.6, 12.7], "RPBE": [10.4, 10.8, 11.1], "range": [2.1, 1.8, 1.6], "range_without_RPBE": [0.6, 0.6, 0.5]}}}, "in_rev-vdW-DF2": {"apart": {"Al(acac)Cl*": "Al to 2 Al and 1 Ru; C to 1 Ru (×3); H to 1 Ru; C to 1 Al and 1 Ru; O to 1 Al (×2)", "AlCl*": "Al to 2 Al and 2 Ru", "acac*": "C to 1 Ru (×3); O to 1 Al; O to 1 Al and 1 Ru"}, "along_the_path": {"before": {"eV_against_the_top_on_the_structures_mesh": -0.15, "parting_Al1–O15_Å": 1.87, "bonded": "Al to 1 Al and 2 Ru; C to 1 Ru (×3); O to 1 Al and 1 Ru; O to 1 Al"}, "top": {"eV_against_the_top_on_the_structures_mesh": 0.0, "parting_Al1–O15_Å": 2.32, "bonded": "Al to 2 Al and 2 Ru; C to 1 Ru (×3); O to 1 Al and 1 Ru; O to 1 Al"}, "after": {"eV_against_the_top_on_the_structures_mesh": -0.17, "parting_Al1–O15_Å": 3.03, "bonded": "Al to 2 Al and 2 Ru; C to 1 Ru (×3); O to 1 Al and 1 Ru; O to 2 Al and 1 Ru"}}, "at_the_top": {"bonds_to_the_slab_Å": {"Al1–Ru(s)": [2.46, 2.52], "Al1–Al(s)": [2.7, 3.01], "C6–Ru(s)": [2.18], "O7–Al(s)": [1.89], "O7–Ru(s)": [2.2], "C8–Ru(s)": [2.23], "C10–Ru(s)": [2.17], "O15–Al(s)": [1.98]}, "own_bonds_Å": {"C2–C6": 1.51, "C6–O7": 1.37, "C6–C8": 1.48, "C8–C10": 1.44, "C10–C11": 1.5, "Al1–O15": 2.32, "C10–O15": 1.4, "Al1–Cl16": 2.13}, "bader_charge_e": -0.61, "bader_charges_e": {"Al1": 1.79, "C2": 0.03, "C6": 0.47, "O7": -1.24, "C8": -0.12, "C10": 0.41, "C11": 0.02, "O15": -1.32, "Cl16": -0.82}, "work_function_eV": {"clean": 4.91, "with_it": 4.68}, "d_band_centre_of_the_bonded_atoms_when_clean_eV": -0.83, "largest_move_of_a_slab_atom_Å": 0.18, "wavenumbers_cm-1": "157i 45 54 99 116 134 158 175 187 204 221 233 278 295 306 327 362 387 442 503 528 557 614 776 819 880 923 982 985 996 1088 1162 1218 1250 1331 1348 1366 1408 1419 1421 1426 2578 2910 2927 2996 3027 3033 3035", "structure_Å": "Al1 0.00 0.00 1.90; C2 1.00 -5.96 3.20; H3 1.93 -6.52 3.36; H4 0.77 -5.42 4.14; H5 0.19 -6.66 2.99; C6 1.15 -4.96 2.08; O7 -0.03 -4.47 1.60; C8 2.33 -4.08 2.11; H9 3.19 -4.55 2.61; C10 2.44 -2.65 2.01; C11 3.52 -1.88 2.70; H12 3.12 -1.40 3.62; H13 3.91 -1.02 2.08; H14 4.38 -2.52 2.97; O15 1.31 -1.90 1.67; Cl16 -0.15 0.16 4.02; Al(s) -1.79 1.53 0.02; Al(s) 1.65 -0.94 -0.02; Ru(s) 0.83 1.48 0.04; Ru(s) -1.07 -0.94 -0.10; Ru(s) 0.85 -5.81 0.10; Al(s) -0.15 -3.31 0.11; Ru(s) 2.65 -3.43 0.00"}}, "run_times": ["a search for a fragment's poses with the learned potential PET-MAD (80 atoms): 531 s on 16 vCPUs (AMD EPYC).", "a search for a step's saddles with the learned potential PET-MAD (80 atoms): 1,604 s on 16 vCPUs (AMD EPYC).", "rev-vdW-DF2 search for a saddle and its ends in our DFT code, with the learned potential PET-MAD choosing the steps, 2 runs (80 atoms): 239 to 669 s each on 16 vCPUs (AMD EPYC).", "rev-vdW-DF2 relaxation of a slab in our DFT code (64 atoms): 22 s on 16 vCPUs (AMD EPYC).", "rev-vdW-DF2 single point on a slab in our DFT code, with a search for lower electronic states, 3 runs (64 to 80 atoms): 15 to 615 s each on 16 vCPUs (AMD EPYC, Intel Xeon).", "r²SCAN+rVV10 single point on a slab in our DFT code, with a search for lower electronic states, 2 runs (64 to 80 atoms): 106 to 202 s each on 16 vCPUs (AMD EPYC, Intel Xeon).", "optB88-vdW single point on a slab in our DFT code, with a search for lower electronic states, 2 runs (64 to 80 atoms): 29 to 112 s each on 16 vCPUs (AMD EPYC, Intel Xeon).", "RPBE single point on a slab in our DFT code, with a search for lower electronic states, 2 runs (64 to 80 atoms): 23 to 24 s each on 16 vCPUs (AMD EPYC).", "searches for saddles and their ends with a learned potential, and not DFT (80 atoms): 11 s on one shared H100.", "rev-vdW-DF2 force constants of an adsorbate by finite differences in our DFT code, 3 runs (80 atoms): 285 to 590 s each on 16 vCPUs (AMD EPYC)."]}